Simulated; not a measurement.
{"formula": "FeNiPt3", "space_group": "C2/c", "property": "magnetocrystalline anisotropy and orbital moments", "method": {"name": "r²SCAN with spin–orbit coupling, in the projected form, by second variation, summed by tetrahedra", "program": "dft", "known_error": "On 20 ferromagnetic metals in our tests, given their measured structures and orders, it had the measured easy direction for 16 and the anisotropy constant within a factor of two for 10, but another order can reverse its sign. r²SCAN has no unique form for spins that can tilt. On 60 random magnets with small cells, in the DFT code but with smearing, older PAW data and coarser k-meshes, the spin–orbit part in its multicollinear form, which we trust less, differed from the projected form's by a median of 21%, and had the other sign for 6. In the projected form, second variation came within 10% of self-consistent runs for 56 of the 58 of those that had both."}, "notes": ["The anisotropy field is 2K/M, the magnetic hardness is √(K/μ₀M²), and the bound on the energy product is for a coercivity as large as that field.", "With so heavy an element, second variation can be a third off a self-consistent result.", "The anisotropy is for 0 K, and includes the dipolar energy. We haven't tested the orbital moments against measurements.", "An element's sites are numbered as they come in the structure.", "The remaining notes are on the crystal's structure and ground state.", "r²SCAN puts the magnetic metals Cr, Fe and Co too low in energy beside many of their compounds, so one that has been made can seem unstable, most of all where that element is among its competing phases.", "r²SCAN can give a metal moments that are too large, or that the real one lacks, and can choose the wrong order."], "structure": {"cell": {"a": 4.592, "b": 13.866, "c": 4.573, "beta": 106.62}, "sites": [["Fe", "4e", 0, 0.152, 0.25], ["Ni", "4e", 0, 0.3502, 0.25], ["Pt", "4e", 0, 0.5551, 0.25], ["Pt", "4e", 0, 0.7477, 0.25], ["Pt", "4e", 0, 0.9422, 0.25]], "relaxed_in": "r²SCAN", "starting_structure": "a calculated one from the Alexandria database"}, "values": {"anisotropy_constant_MJ_per_m3": 1.67, "anisotropy_energy_meV_per_magnetic_atom": 0.36, "easy_axis": "[4 0 −1]", "hard_axis": "[102]", "direction_is_clear_of_the_k_point_error": true, "anisotropy_field_T": 4.8, "magnetic_hardness_parameter": 1.66, "bound_on_the_energy_product_kJ_per_m3": 152, "spin_magnetisation_T": 0.87, "orbital_moments_μB": {"spins along [4 0 −1]": {"Fe": 0.072, "Ni": 0.027, "Pt1": 0.088, "Pt2": 0.094, "Pt3": 0.063}, "spins along b": {"Fe": 0.079, "Ni": 0.014, "Pt1": 0.083, "Pt2": 0.097, "Pt3": 0.073}}}, "ground_state": {"method": "r²SCAN", "program": "dft", "energy_above_hull_meV_per_atom": 52, "magnetic_order": "ferromagnetic"}, "notes_on_the_results": {"notes": ["Spin–orbit coupling is added to the collinear state by second variation. In r²SCAN the spin moments within atomic spheres are Fe 3.41, Ni 0.96, Pt1 0.36, Pt2 0.41, Pt3 0.31 μB. The magnetic atoms are taken to be those of Fe and Ni.", "The easiest direction is [4 0 −1]. Spins along b cost 0.364 meV per magnetic atom more, and along [102], the hardest, 0.984. The barrier between the first two is K = 1.67 MJ/m³, to within about 0.21 from the k-points and how they are summed.", "In meV per magnetic atom, the energy along b less that along [4 0 −1] is made of +0.364 from spin–orbit coupling in second variation with smearing, −0.002 from removing the smearing and +0.002 from the dipolar fields between the atoms (without a sample's shape). Half the change in each element's spin–orbit energy is Fe −0.178, Ni +0.312, Pt +0.066. That splits what two elements cause together equally between them, and would add up to the first part if second order were exact. Here the shares add up to +0.200, which is far from it, so they are at best a rough guide to which element causes the anisotropy.", "Orbital moments are means over a site's atoms, projected on orthogonalised (Löwdin) atomic orbitals, in second variation, and positive where parallel to the atom's spin.", "The dipolar part is summed over the spin density of the run without spin–orbit coupling. It leaves out each atom's field on itself, taking an atom to be all the points that lie nearest to it.", "In its projected form, r²SCAN sees the spin density only along the direction that is being tested, so a tilt of the spins away from that direction has no exchange field.", "The finest k-mesh has 9,072 points. The directions' energies are summed on it by tetrahedra, which have no smearing but converge more slowly with the k-mesh. The density, the spin and orbital moments and the elements' shares have a Gaussian smearing of 0.1 eV. The PAW data and the cutoff, of 627 eV, are the defaults of the DFT code."]}, "run_times": {"this_property": ["r²SCAN single point (10 atoms, 336 k-points, spin-polarised): 52 s on 8 vCPUs (Intel Xeon).", "NumPy and SciPy, dipolar sum over the spin density: 4 s on 8 vCPUs (Intel Xeon).", "r²SCAN single point with force-theorem magnetic anisotropy, continued from the converged state, 2 runs (10 atoms, 336 k-points, spin-polarised): 7.2 min (2,688-point k-mesh for the non-self-consistent bands) and 20 min (9,072-point k-mesh for the non-self-consistent bands) on 8 vCPUs (Intel Xeon).", "Together these used 3.8 vCPU-hours."]}}